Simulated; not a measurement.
{"formula": "Rb3PaGe2Se6", "space_group": "C2/m", "property": "electric field gradients and quadrupole couplings", "method": {"name": "r²SCAN+rVV10", "program": "dft", "known_error": "In our tests on 74 crystals, 83 quadrupole couplings of various elements lay typically 10% from the measured ones, and within 25% four times in five, though small ones can be far off."}, "notes": ["The gradients are for atoms at rest. Vzz is the tensor's principal value of largest size. A coupling is the size of eQVzz/h, for the isotope's tabulated quadrupole moment Q (Stone, IAEA, INDC(NDS)-0833, 2021). A site's number counts its element's sites in the structure's order. The gradients are calculated with harder PAW data than usual, which can change the gradients at elements other than Pa by about a tenth.", "Spin–orbit coupling is left out, which can move the gradients at and beside Pa. In our tests it moved some heavy elements' by next to nothing, and Bi's in Bi₂Se₃ by over half.", "The remaining notes are on the crystal's structure and ground state.", "Few compounds of Pa have been made, so a missing competing phase is likelier than usual.", "The gap in r²SCAN+rVV10 is typically 20 to 30% too narrow, by our tests.", "With spin–orbit coupling a gap in r²SCAN+rVV10 is usually too narrow, so it needn't be nearer the real one than the gap without."], "structure": {"cell": {"a": 7.257, "b": 12.557, "c": 8.122, "beta": 107.22}, "sites": [["Rb", "2a", 0, 0, 0], ["Rb", "4g", 0, 0.3278, 0], ["Pa", "2d", 0, 0.5, 0.5], ["Ge", "4h", 0, 0.1659, 0.5], ["Se", "4i", 0.2387, 0, 0.6924], ["Se", "8j", 0.2261, 0.3371, 0.6901]], "relaxed_in": "r²SCAN+rVV10", "starting_structure": "a calculated one from the Alexandria database"}, "values": {"sites": {"Rb1": {"Vzz_1e21_V_per_m2": -5.93, "asymmetry": 0.06, "isotope": "87Rb", "quadrupole_coupling_size_MHz": 19.2, "highest_NQR_line_MHz": 9.58}, "Rb2": {"Vzz_1e21_V_per_m2": -5.86, "asymmetry": 0.02, "isotope": "87Rb", "quadrupole_coupling_size_MHz": 18.9, "highest_NQR_line_MHz": 9.46}, "Pa": {"Vzz_1e21_V_per_m2": 19.1, "asymmetry": 0.05, "Vzz_axis": "at 58° to its shortest bond (to Se)"}, "Ge": {"Vzz_1e21_V_per_m2": -1.31, "asymmetry": 0.11, "isotope": "73Ge", "quadrupole_coupling_size_MHz": 6.21, "highest_NQR_line_MHz": 1.03}, "Se1": {"Vzz_1e21_V_per_m2": -10.4, "asymmetry": 0.01}, "Se2": {"Vzz_1e21_V_per_m2": -10.3, "asymmetry": 0.06}}}, "ground_state": {"method": "r²SCAN+rVV10", "program": "dft", "energy_above_hull_meV_per_atom": 58, "magnetic_order": "none"}, "run_times": {"this_property": ["r²SCAN+rVV10 single point with electric field gradients (12 atoms, 5×5×5 k-mesh, 800 eV cutoff): 40 s on 16 vCPUs (Intel Xeon)."]}}